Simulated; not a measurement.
{"formula": "HfNiZnAl", "space_group": "F-43m", "property": "Bader charges", "method": {"name": "r²SCAN, with Bader's analysis of the density", "program": "our DFT code", "known_error": "In our tests on over 100 crystals, our DFT code's and VASP's mean charges of an element differed by 0.01 e in the median, and by about 0.3 e at most, in perchlorates, where our DFT code's match a calculation with all the electrons."}, "notes": ["A Bader charge is not an oxidation state: in a salt it's usually smaller, and in an alloy it also counts how the atoms share the space.", "Our own script averages the atoms' charges, and gives any maximum of the density on a bond between two like atoms of a non-metal or metalloid to those atoms.", "Electrons between the atoms, as in an electride, count as an atom's unless the density has a maximum there.", "The values leave out spin–orbit coupling."], "structure": {"cell": {"a": 6.175}, "sites": [["Hf", "4a", 0, 0, 0], ["Ni", "4c", 0.25, 0.25, 0.25], ["Zn", "4d", 0.75, 0.75, 0.75], ["Al", "4b", 0.5, 0.5, 0.5]], "relaxed_in": "r²SCAN", "starting_structure": "a calculated one from the Alexandria database"}, "values": {"mean_charges_e": {"Hf": 1.4, "Ni": -1.49, "Zn": -0.94, "Al": 1.03}, "mean_basin_volumes_Å3": {"Hf": 13.8, "Ni": 17.9, "Zn": 16.8, "Al": 10.4}}, "ground_state": {"method": "r²SCAN", "program": "our DFT code", "energy_above_hull_meV_per_atom": 96, "magnetic_order": "none"}, "run_times": {"this_property": ["Our DFT code, r²SCAN single point with Bader charges (4 atoms, 15×15×15 k-mesh): 27 s on 4 vCPUs (Intel Xeon)."]}}